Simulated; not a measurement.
{"formula": "CaMn2Bi2", "space_group": "P-3m1", "property": "Bader charges", "method": {"name": "r²SCAN+rVV10, with Bader's analysis of the density", "program": "our DFT code", "known_error": "In our tests on over 100 crystals, our DFT code's and VASP's mean charges of an element differed by 0.01 e in the median, and by about 0.3 e at most, in perchlorates, where our DFT code's match a calculation with all the electrons."}, "notes": ["A Bader charge is not an oxidation state: in a salt it's usually smaller, and in an alloy it also counts how the atoms share the space.", "Our own script averages the atoms' charges, and gives any maximum of the density on a bond between two like atoms of a non-metal or metalloid to those atoms.", "The values leave out spin–orbit coupling.", "The remaining notes are on the crystal's structure and ground state.", "The ground state's two gaps alone don't show whether spin–orbit coupling has inverted the bands.", "Without spin–orbit coupling, the gap in r²SCAN+rVV10 of a compound of Pb, Bi or Po can be far wider than the real one, as it is in PbTe and Bi₂Te₃.", "With spin–orbit coupling a gap in r²SCAN+rVV10 is usually too narrow, unless the bands are inverted, so it needn't be nearer the real one than the gap without.", "r²SCAN+rVV10 can choose the wrong magnetic order, or give one to a crystal that really has none."], "structure": {"cell": {"a": 4.596, "c": 7.561}, "sites": [["Ca", "1a", 0, 0, 0], ["Mn", "2d", "1/3", "2/3", 0.3834], ["Bi", "2d", "1/3", "2/3", 0.7519]], "relaxed_in": "r²SCAN+rVV10", "starting_structure": "a calculated one from the Materials Project"}, "values": {"mean_charges_e": {"Ca": 1.41, "Mn": 0.69, "Bi": -1.4}, "mean_basin_volumes_Å3": {"Ca": 15.4, "Mn": 17.9, "Bi": 43.6}}, "ground_state": {"method": "r²SCAN+rVV10", "program": "our DFT code", "energy_above_hull_meV_per_atom": 8, "magnetic_order": "antiferromagnetic"}, "run_times": {"this_property": ["Our DFT code, r²SCAN+rVV10 single point with Bader charges (5 atoms, 384 k-points, spin-polarised): 30 s on 4 vCPUs (AMD EPYC)."]}}